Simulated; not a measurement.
{"formula": "Ba2ScGaS5", "space_group": "Cmc2_1", "property": "spontaneous polarisation and its reversal", "method": {"name": "r²SCAN+rVV10, by the Berry phase along a path from a relaxed non-polar structure, at 0 K", "program": "The DFT code, with our own scripts for that structure, the path, the branch and the barrier", "known_error": "In our tests on 22 ferroelectric phases, the polarisation at 0 K was typically 28% from the one measured at finite temperature and usually too high, by half or more in all five with barriers under 5 meV per atom. At worst it was 6.6 times the measured one in SrBi₂Ta₂O₉ and 3.5 times in Sn₂P₂S₆, or 1.9 and 2.3 times other published values, which we took up only after seeing those misses. No measurement tests the barrier or the field."}, "notes": ["The polarisation is the change from the reference, a non-polar structure halfway to the reversed crystal, on the one branch that the Berry phase follows over 6 points of a path from there to the crystal, which are interpolated and not relaxed. It is the charge that this route carries, and one that moves other atoms, or turns whole molecules, can give another size or the opposite sign.", "The reference was relaxed with its symmetry held, and is given with its own axes, origin and order of sites.", "The reference is the top of the path. Another route could be easier.", "The ideal field comes from the path's steepest slope of the energy against the polarisation, with the whole crystal turning over at once. Real crystals switch at far lower fields, by moving the walls between domains, if they don't break down first.", "The search went on to far references, which take a large shear, or a shift of over 1.2 Å for some atom or 0.56 Å as a root mean square.", "Of four far references that were found, DFT was given only the two that a learned potential, PET-OMat, chose after relaxing each itself. No value here is the potential's.", "References were sought only in the crystal's primitive cell. An antipolar order that needs a larger cell wasn't tried, and could lie far lower, even below the crystal.", "The remaining notes are on the crystal's structure and ground state.", "The gap in r²SCAN+rVV10 is typically 20 to 30% too narrow, by our tests."], "structure": {"cell": {"a": 3.939, "b": 17.882, "c": 12.702}, "sites": [["Ba", "4a", 0, 0.1199, 0], ["Ba", "4a", 0, 0.1321, 0.3676], ["Sc", "4a", 0, 0.2083, 0.662], ["Ga", "4a", 0, 0.4392, 0.2514], ["S", "4a", 0, 0.0513, 0.6503], ["S", "4a", 0, 0.2945, 0.0319], ["S", "4a", 0, 0.3141, 0.304], ["S", "4a", 0, 0.3449, 0.6809], ["S", "4a", 0, 0.5002, 0.4036]], "relaxed_in": "r²SCAN+rVV10", "starting_structure": "a calculated one from the Alexandria database"}, "values": {"spontaneous_polarisation_μC_per_cm2": 31.6, "switching_barrier_upper_bound_meV_per_atom": 175, "polar_well_depth_upper_bound_meV_per_atom": 175, "ideal_switching_field_upper_bound_MV_per_cm": 86.6, "its_components_along_the_axes_μC_per_cm2": {"c": 31.6}, "quanta_between_branches_μC_per_cm2": {"c": 45.5}, "shifts_along_the_polarisation_Å": {"Ba1": 0.37, "Ba2": 0.12, "Sc": -0.03, "Ga": 1.11, "S1": -0.18, "S2": 0.01, "S3": 0.09, "S4": 0.21, "S5": -0.13}, "reference_band_gap_eV": 0.66, "reference_energy_above_the_crystal_meV_per_atom": 175, "reference_structure": {"space_group": "Cmcm", "cell": {"a": 4.014, "b": 18.478, "c": 12.286}, "sites": [["Ba", "8f", 0, 0.3893, 0.0564], ["Sc", "4c", 0, 0.7281, 0.25], ["Ga", "4c", 0, 0.1, 0.25], ["S", "4a", 0, 0, 0], ["S", "4c", 0, 0.5414, 0.25], ["S", "4c", 0, 0.8537, 0.25], ["S", "8f", 0, 0.1955, 0.1171]]}}, "ground_state": {"method": "r²SCAN+rVV10", "program": "dft", "energy_above_hull_meV_per_atom": 17, "magnetic_order": "none"}, "notes_on_the_results": {"notes": ["The shifts of the crystal's sites run from the reference to the crystal, and are measured from the mean of the S atoms. The largest shift in any direction is 1.31 Å, of Ga.", "The path has a gap at every point that was calculated.", "A far one, in space group C2/c, lies 319 meV per atom above the crystal. It gives no polarisation, since it has no gap, or one under 0.15 eV, in r²SCAN+rVV10 (whose gaps are usually too narrow).", "A far one, in space group C2/c, lies 360 meV per atom above the crystal. It gives no polarisation, since it has no gap, or one under 0.15 eV, in r²SCAN+rVV10 (whose gaps are usually too narrow)."]}, "run_times": {"this_property": ["r²SCAN+rVV10 relaxation, 7 runs (18 atoms): from 14 s (81 k-points, 2 steps) to 33 s (108 k-points, 6 steps) on 16 vCPUs (AMD EPYC), summing to 2.3 min.", "r²SCAN+rVV10 single point, 3 runs (18 atoms): from 9 s (80 k-points) to 20 s (240 k-points) on 16 vCPUs (AMD EPYC), summing to 46 s.", "r²SCAN+rVV10 single point with band energies, 2 runs (18 atoms, 80 k-points): 10 s (bands at 4 k-points) and 16 s (bands at 69 k-points) on 16 vCPUs (AMD EPYC).", "r²SCAN+rVV10 single point with Berry-phase polarisation, 6 runs (18 atoms, 98 k-points): 12 to 15 s each on 16 vCPUs (AMD EPYC), summing to 81 s.", "The learned potential PET-OMat, screening of polarisation-switching paths (18 atoms, 4 paths): 24 s on 4 vCPUs (AMD EPYC).", "Together these used 79 vCPU-minutes."]}}